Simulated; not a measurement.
{"material": "Hg₀.₃₁₂₅Mg₀.₆₈₇₅S/Ge on GaAs(110)", "family": "junctions between semiconductors of different families", "design": {"substrate": "GaAs", "face": "110", "first": "Hg0.3125Mg0.6875S", "second": "Ge"}, "junction": "Hg₀.₃₁₂₅Mg₀.₆₈₇₅S/Ge on GaAs(110)", "substrate": "GaAs", "face": "110", "method": "VASP. Each layer is strained to the substrate's lattice and relaxed in r²SCAN+rVV10. Its band edges are HSE06's, plus the shift that spin–orbit coupling gives the valence edge in r²SCAN. A superlattice of the two, relaxed in r²SCAN, lines them up. An alloy's conduction edge is the centre of its lowest unfolded valley. Its valence edge comes from the centre of its cell's three top levels, split again by the standard three-band formula, with its parents' calculated splitting under this strain and the cell's own strength of spin–orbit coupling.", "check_against_measurements": {"summary": "Against 14 measured junctions between families, the barrier for holes missed by 0.38 eV on average and by up to 0.75. Ten have germanium or its tin alloy as one side, six of them from one laboratory, and all ten steps came out too large in size. Only two join a III–V to a II–VI, and both came out about 0.2 eV too small. The other two, with silicon and copper chloride, came out 0.6 eV too small, and silicon-rich layers were left out of these rules after that was seen. Ten were measured on (001), where the offset depends on the interface's make-up, and all were calculated on (110). Barriers for electrons missed by 0.34 on average, their changes were no better than predicting none, and the gaps weren't scored.", "properties": {"barrier for holes": {"bar": "missed, with values 0.38 eV off on average against a bar of 0.34, though its error in a change is 0.17 where predicting no change has 0.49", "least_change_taken_as_resolved": "0.65 eV"}}, "failed": {"barrier for electrons": "an error in a change of 0.34 eV, against a bar of 0.17 and 0.33 for predicting no change"}}, "limits": "The atoms are at rest and the interfaces abrupt. Each layer is taken as coherent and uniform, whether or not it could be grown so. This method's gaps are mostly too small, by up to about 0.3 eV in cubic III–V compounds, 0.5 in cubic II–VI ones and 0.9 in ZnO, so it can close a narrow gap that is really open. Real interfaces between families mix and dope each other, which is left out. Against the centre of the top levels in cells of 256 atoms, in r²SCAN without spin–orbit coupling, an alloy's valence edge was mostly within 0.04 eV, but up to 0.12 too low in alloys of very unlike anions, whose highest, partly localised level lay up to 0.18 above it. The small cell also mixes the valleys, so the conduction edge can lie 0.3 eV above the cell's lowest level, and is then uncertain by about 0.1.", "definition": "A barrier is the step in energy that a carrier meets in passing from the first layer into the second, as the mean of the superlattice's two interfaces. For electrons it is the second layer's conduction edge less the first's, and for holes the first layer's valence edge less the second's.", "barriers_eV": {"HSE06": {"electrons": 0.227, "holes": -2.027}, "HSE06 with spin–orbit coupling": {"electrons": 0.227, "holes": -2.107}}, "alignment_as_calculated": "of type II, with electrons in the first layer and holes in the second, whose edges lie 0.48 eV apart (within the method's error of touching), though its smaller barrier is near enough to zero for the method's error to change the type", "first_layer": {"material": "Hg0.3125Mg0.6875S", "cell": "one special quasirandom structure of 32 atoms", "unstrained_a_by_Vegards_law_A": 5.729, "mean_strain_in_plane_percent": -1.36, "strain_along_growth_axis_percent": 1.33, "mean_tensile_stress_in_plane_GPa": -1.1, "mean_bond_lengths_A": {"Hg–S": 2.547, "Mg–S": 2.437}, "band_gap_eV": {"HSE06": 2.607, "HSE06 with spin–orbit coupling": 2.59}, "HSE06_valleys_above_conduction_edge_eV": {"Γ": [0.0], "L": [1.93, 1.54, 1.29, 1.32], "X": [1.7, 1.69, 1.65], "Δ": [1.84, 1.84, 1.76]}, "splitting_of_top_two_valence_bands_from_its_parents_under_this_strain_eV": 0.061, "small_cells_own_highest_level_above_the_valence_edge_eV": 0.04, "structure_before_relaxing": {"cell_A": [[7.992, 0.0, 0.0], [0.0, 11.302, 0.0], [0.0, 0.0, 8.169]], "symbols": ["Hg", "S", "Mg", "S", "Hg", "S", "Hg", "S", "Mg", "S", "Hg", "S", "Mg", "S", "Mg", "S", "Hg", "S", "Mg", "S", "Mg", "S", "Mg", "S", "Mg", "S", "Mg", "S", "Mg", "S", "Mg", "S"], "positions_A": [[0.0, 0.0, 1.021], [0.0, 1.413, 3.063], [1.998, 2.826, 3.063], [1.998, 4.238, 1.021], [0.0, 0.0, 5.106], [0.0, 1.413, 7.148], [1.998, 2.826, 7.148], [1.998, 4.238, 5.106], [0.0, 5.651, 1.021], [0.0, 7.064, 3.063], [1.998, 8.476, 3.063], [1.998, 9.889, 1.021], [0.0, 5.651, 5.106], [0.0, 7.064, 7.148], [1.998, 8.476, 7.148], [1.998, 9.889, 5.106], [3.996, 0.0, 1.021], [3.996, 1.413, 3.063], [5.994, 2.826, 3.063], [5.994, 4.238, 1.021], [3.996, 0.0, 5.106], [3.996, 1.413, 7.148], [5.994, 2.826, 7.148], [5.994, 4.238, 5.106], [3.996, 5.651, 1.021], [3.996, 7.064, 3.063], [5.994, 8.476, 3.063], [5.994, 9.889, 1.021], [3.996, 5.651, 5.106], [3.996, 7.064, 7.148], [5.994, 8.476, 7.148], [5.994, 9.889, 5.106]]}, "structure_after_relaxing": {"cell_A": [[7.992, 0.0, 0.0], [0.0, 11.302, 0.0], [0.0, 0.0, 8.21]], "symbols": ["Hg", "S", "Mg", "S", "Hg", "S", "Hg", "S", "Mg", "S", "Hg", "S", "Mg", "S", "Mg", "S", "Hg", "S", "Mg", "S", "Mg", "S", "Mg", "S", "Mg", "S", "Mg", "S", "Mg", "S", "Mg", "S"], "positions_A": [[-0.028, 0.017, 1.023], [-0.012, 1.507, 3.082], [2.0, 2.855, 3.079], [2.004, 4.306, 1.112], [-0.052, -0.029, 5.12], [-0.053, 1.483, 7.172], [2.021, 2.96, 7.157], [2.017, 4.339, 5.018], [-0.014, 5.668, 1.022], [-0.093, 6.979, 3.081], [2.013, 8.412, 3.117], [1.996, 9.786, 0.971], [-0.005, 5.675, 5.132], [-0.013, 7.018, 7.18], [1.997, 8.394, 7.183], [2.058, 9.852, 5.222], [3.988, 0.07, 1.044], [4.004, 1.474, 3.165], [5.991, 2.904, 3.08], [5.997, 4.229, 1.022], [3.995, 0.022, 5.13], [4.07, 1.432, 7.11], [5.992, 2.908, 7.184], [6.015, 4.237, 5.137], [4.023, 5.661, 1.012], [4.103, 6.955, 3.07], [5.991, 8.471, 3.083], [5.97, 9.739, 1.025], [4.05, 5.674, 5.133], [4.003, 7.007, 7.181], [5.989, 8.443, 7.183], [5.882, 9.78, 5.134]]}}, "second_layer": {"material": "Ge", "cell": "four atoms", "unstrained_a_by_Vegards_law_A": 5.65, "mean_strain_in_plane_percent": 0.02, "strain_along_growth_axis_percent": 0.04, "mean_tensile_stress_in_plane_GPa": -0.0, "mean_bond_lengths_A": {"Ge–Ge": 2.447}, "band_gap_eV": {"HSE06": 0.806, "HSE06 with spin–orbit coupling": 0.711}, "HSE06_valleys_above_conduction_edge_eV": {"L": [0.0, 0.0, -0.0, -0.0], "Γ": [0.08], "Δ": [0.24, 0.24, 0.24], "X": [0.44, 0.44, 0.44]}, "r2SCAN_splitting_of_top_two_valence_bands_eV": 0.002, "structure_before_relaxing": {"cell_A": [[3.996, 0.0, 0.0], [0.0, 5.651, 0.0], [0.0, 0.0, 3.995]], "symbols": ["Ge", "Ge", "Ge", "Ge"], "positions_A": [[0.0, 0.0, 0.999], [0.0, 1.413, 2.996], [1.998, 2.826, 2.996], [1.998, 4.238, 0.999]]}, "structure_after_relaxing": {"cell_A": [[3.996, 0.0, 0.0], [0.0, 5.651, 0.0], [0.0, 0.0, 3.997]], "symbols": ["Ge", "Ge", "Ge", "Ge"], "positions_A": [[0.0, 0.0, 0.999], [-0.0, 1.413, 2.998], [1.998, 2.826, 2.998], [1.998, 4.238, 0.999]]}}, "superlattice_before_relaxing": {"cell_A": [[7.992, 0.0, 0.0], [0.0, 11.302, 0.0], [0.0, 0.0, 32.408]], "symbols": ["Hg", "S", "Mg", "S", "Hg", "S", "Hg", "S", "Mg", "S", "Hg", "S", "Mg", "S", "Mg", "S", "Hg", "S", "Mg", "S", "Mg", "S", "Mg", "S", "Mg", "S", "Mg", "S", "Mg", "S", "Mg", "S", "Hg", "S", "Mg", "S", "Hg", "S", "Hg", "S", "Mg", "S", "Hg", "S", "Mg", "S", "Mg", "S", "Hg", "S", "Mg", "S", "Mg", "S", "Mg", "S", "Mg", "S", "Mg", "S", "Mg", "S", "Mg", "S", "Ge", "Ge", "Ge", "Ge", "Ge", "Ge", "Ge", "Ge", "Ge", "Ge", "Ge", "Ge", "Ge", "Ge", "Ge", "Ge", "Ge", "Ge", "Ge", "Ge", "Ge", "Ge", "Ge", "Ge", "Ge", "Ge", "Ge", "Ge", "Ge", "Ge", "Ge", "Ge", "Ge", "Ge", "Ge", "Ge", "Ge", "Ge", "Ge", "Ge", "Ge", "Ge", "Ge", "Ge", "Ge", "Ge", "Ge", "Ge", "Ge", "Ge", "Ge", "Ge", "Ge", "Ge", "Ge", "Ge", "Ge", "Ge", "Ge", "Ge", "Ge", "Ge", "Ge", "Ge"], "positions_A": [[7.963, 0.017, 1.023], [7.979, 1.507, 3.082], [2.0, 2.855, 3.079], [2.004, 4.306, 1.112], [7.94, 11.273, 5.12], [7.939, 1.483, 7.172], [2.021, 2.96, 7.157], [2.017, 4.339, 5.018], [7.978, 5.668, 1.022], [7.899, 6.979, 3.081], [2.013, 8.412, 3.117], [1.996, 9.786, 0.971], [7.987, 5.675, 5.132], [7.979, 7.018, 7.18], [1.997, 8.394, 7.183], [2.058, 9.852, 5.222], [3.988, 0.07, 1.044], [4.004, 1.474, 3.165], [5.991, 2.904, 3.08], [5.997, 4.229, 1.022], [3.995, 0.022, 5.13], [4.07, 1.432, 7.11], [5.992, 2.908, 7.184], [6.015, 4.237, 5.137], [4.023, 5.661, 1.012], [4.103, 6.955, 3.07], [5.991, 8.471, 3.083], [5.97, 9.739, 1.025], [4.05, 5.674, 5.133], [4.003, 7.007, 7.181], [5.989, 8.443, 7.183], [5.882, 9.78, 5.134], [7.963, 0.017, 9.233], [7.979, 1.507, 11.293], [2.0, 2.855, 11.289], [2.004, 4.306, 9.322], [7.94, 11.273, 13.33], [7.939, 1.483, 15.382], [2.021, 2.96, 15.368], [2.017, 4.339, 13.228], [7.978, 5.668, 9.232], [7.899, 6.979, 11.291], [2.013, 8.412, 11.327], [1.996, 9.786, 9.181], [7.987, 5.675, 13.342], [7.979, 7.018, 15.39], [1.997, 8.394, 15.393], [2.058, 9.852, 13.432], [3.988, 0.07, 9.254], [4.004, 1.474, 11.375], [5.991, 2.904, 11.29], [5.997, 4.229, 9.232], [3.995, 0.022, 13.34], [4.07, 1.432, 15.32], [5.992, 2.908, 15.394], [6.015, 4.237, 13.347], [4.023, 5.661, 9.222], [4.103, 6.955, 11.28], [5.991, 8.471, 11.293], [5.97, 9.739, 9.236], [4.05, 5.674, 13.343], [4.003, 7.007, 15.391], [5.989, 8.443, 15.393], [5.882, 9.78, 13.344], [0.0, 0.0, 17.42], [0.0, 1.413, 19.418], [1.998, 2.826, 19.418], [1.998, 4.238, 17.42], [0.0, 0.0, 21.416], [0.0, 1.413, 23.415], [1.998, 2.826, 23.415], [1.998, 4.238, 21.416], [0.0, 0.0, 25.413], [0.0, 1.413, 27.412], [1.998, 2.826, 27.412], [1.998, 4.238, 25.413], [0.0, 0.0, 29.41], [0.0, 1.413, 31.409], [1.998, 2.826, 31.409], [1.998, 4.238, 29.41], [0.0, 5.651, 17.42], [0.0, 7.064, 19.418], [1.998, 8.477, 19.418], [1.998, 9.889, 17.42], [0.0, 5.651, 21.416], [0.0, 7.064, 23.415], [1.998, 8.477, 23.415], [1.998, 9.889, 21.416], [0.0, 5.651, 25.413], [0.0, 7.064, 27.412], [1.998, 8.477, 27.412], [1.998, 9.889, 25.413], [0.0, 5.651, 29.41], [0.0, 7.064, 31.409], [1.998, 8.477, 31.409], [1.998, 9.889, 29.41], [3.996, 0.0, 17.42], [3.996, 1.413, 19.418], [5.994, 2.826, 19.418], [5.994, 4.238, 17.42], [3.996, 0.0, 21.416], [3.996, 1.413, 23.415], [5.994, 2.826, 23.415], [5.994, 4.238, 21.416], [3.996, 0.0, 25.413], [3.996, 1.413, 27.412], [5.994, 2.826, 27.412], [5.994, 4.238, 25.413], [3.996, 0.0, 29.41], [3.996, 1.413, 31.409], [5.994, 2.826, 31.409], [5.994, 4.238, 29.41], [3.996, 5.651, 17.42], [3.996, 7.064, 19.418], [5.994, 8.477, 19.418], [5.994, 9.889, 17.42], [3.996, 5.651, 21.416], [3.996, 7.064, 23.415], [5.994, 8.477, 23.415], [5.994, 9.889, 21.416], [3.996, 5.651, 25.413], [3.996, 7.064, 27.412], [5.994, 8.477, 27.412], [5.994, 9.889, 25.413], [3.996, 5.651, 29.41], [3.996, 7.064, 31.409], [5.994, 8.477, 31.409], [5.994, 9.889, 29.41]]}, "superlattice_after_relaxing": {"cell_A": [[7.992, 0.0, 0.0], [0.0, 11.302, 0.0], [0.0, 0.0, 32.408]], "symbols": ["Hg", "S", "Mg", "S", "Hg", "S", "Hg", "S", "Mg", "S", "Hg", "S", "Mg", "S", "Mg", "S", "Hg", "S", "Mg", "S", "Mg", "S", "Mg", "S", "Mg", "S", "Mg", "S", "Mg", "S", "Mg", "S", "Hg", "S", "Mg", "S", "Hg", "S", "Hg", "S", "Mg", "S", "Hg", "S", "Mg", "S", "Mg", "S", "Hg", "S", "Mg", "S", "Mg", "S", "Mg", "S", "Mg", "S", "Mg", "S", "Mg", "S", "Mg", "S", "Ge", "Ge", "Ge", "Ge", "Ge", "Ge", "Ge", "Ge", "Ge", "Ge", "Ge", "Ge", "Ge", "Ge", "Ge", "Ge", "Ge", "Ge", "Ge", "Ge", "Ge", "Ge", "Ge", "Ge", "Ge", "Ge", "Ge", "Ge", "Ge", "Ge", "Ge", "Ge", "Ge", "Ge", "Ge", "Ge", "Ge", "Ge", "Ge", "Ge", "Ge", "Ge", "Ge", "Ge", "Ge", "Ge", "Ge", "Ge", "Ge", "Ge", "Ge", "Ge", "Ge", "Ge", "Ge", "Ge", "Ge", "Ge", "Ge", "Ge", "Ge", "Ge", "Ge", "Ge"], "positions_A": [[7.954, 0.075, 0.807], [7.982, 1.254, 3.146], [2.011, 2.549, 3.112], [1.999, 4.028, 1.057], [7.945, 11.018, 5.155], [7.931, 1.227, 7.21], [2.023, 2.687, 7.127], [1.997, 4.093, 5.002], [7.985, 5.48, 1.114], [7.9, 6.733, 3.174], [2.013, 8.184, 3.035], [1.999, 9.705, 0.999], [7.96, 5.4, 5.2], [7.977, 6.755, 7.221], [1.99, 8.138, 7.166], [2.05, 9.568, 5.205], [4.021, 0.114, 0.864], [3.995, 1.195, 3.26], [5.972, 2.572, 3.15], [5.991, 4.013, 1.055], [3.99, -0.284, 5.17], [4.066, 1.154, 7.132], [5.975, 2.633, 7.18], [5.99, 3.984, 5.151], [4.001, 5.479, 1.093], [4.1, 6.709, 3.158], [5.992, 8.221, 3.062], [5.987, 9.638, 1.061], [4.023, 5.403, 5.198], [3.991, 6.748, 7.223], [5.981, 8.161, 7.161], [5.893, 9.506, 5.129], [7.96, -0.23, 9.287], [7.977, 1.26, 11.337], [2.004, 2.597, 11.259], [1.998, 4.042, 9.301], [7.959, 11.057, 13.418], [7.995, 1.277, 15.474], [2.061, 2.992, 15.597], [2.0, 4.039, 13.198], [7.962, 5.386, 9.251], [7.889, 6.693, 11.316], [2.009, 8.113, 11.233], [1.997, 9.544, 9.147], [7.983, 5.353, 13.346], [7.985, 6.852, 15.363], [1.995, 8.29, 15.349], [2.05, 9.595, 13.321], [4.012, -0.198, 9.284], [3.996, 1.213, 11.399], [5.973, 2.623, 11.256], [5.981, 3.961, 9.221], [3.977, -0.251, 13.351], [4.014, 1.174, 15.368], [5.971, 2.624, 15.314], [5.991, 3.966, 13.297], [4.013, 5.391, 9.251], [4.107, 6.679, 11.317], [5.993, 8.191, 11.253], [5.982, 9.467, 9.21], [4.003, 5.359, 13.356], [3.996, 6.847, 15.382], [5.989, 8.31, 15.314], [5.892, 9.563, 13.246], [-0.003, 0.094, 17.49], [-0.01, 1.674, 19.379], [2.004, 3.059, 19.488], [2.008, 4.516, 17.551], [0.009, 0.262, 21.388], [0.007, 1.679, 23.383], [2.005, 3.089, 23.451], [2.005, 4.495, 21.458], [0.004, 0.258, 25.369], [0.002, 1.667, 27.36], [2.001, 3.077, 27.441], [2.004, 4.503, 25.446], [0.002, 0.243, 29.333], [-0.0, 1.652, 31.302], [2.001, 3.028, 31.327], [2.0, 4.56, 29.405], [-0.064, 5.796, 17.498], [-0.004, 7.364, 19.4], [2.002, 8.769, 19.406], [1.996, 10.002, 17.305], [0.005, 5.906, 21.384], [0.006, 7.321, 23.39], [2.004, 8.736, 23.426], [2.003, 10.145, 21.424], [0.004, 5.914, 25.396], [0.004, 7.335, 27.387], [2.002, 8.745, 27.436], [2.003, 10.151, 25.426], [0.003, 5.968, 29.404], [0.003, 7.158, 31.529], [1.998, 8.564, 31.381], [1.998, 10.135, 29.47], [4.006, 0.083, 17.461], [4.016, 1.672, 19.355], [5.999, 3.108, 19.422], [5.991, 4.318, 17.303], [4.0, 0.26, 21.373], [4.0, 1.675, 23.377], [5.999, 3.087, 23.426], [5.999, 4.495, 21.429], [4.002, 0.258, 25.37], [4.0, 1.666, 27.366], [5.997, 3.08, 27.434], [5.998, 4.499, 25.429], [3.998, 0.239, 29.343], [4.0, 1.646, 31.318], [5.994, 3.03, 31.319], [5.995, 4.565, 29.399], [4.068, 5.808, 17.517], [4.013, 7.375, 19.411], [6.003, 8.787, 19.434], [6.003, 9.983, 17.312], [4.002, 5.908, 21.386], [4.0, 7.322, 23.391], [5.999, 8.734, 23.434], [6.002, 10.158, 21.445], [4.002, 5.916, 25.397], [4.0, 7.337, 27.385], [5.998, 8.746, 27.45], [5.999, 10.148, 25.435], [3.996, 5.969, 29.399], [3.993, 7.162, 31.519], [5.994, 8.558, 31.399], [5.998, 10.135, 29.488]]}, "run_times": ["r²SCAN+rVV10 relaxation of a strained layer in VASP, 2 runs (4 to 32 atoms): 121 to 3,501 s each on 16 vCPUs (AMD EPYC).", "r²SCAN and HSE06 levels of a strained layer in VASP, 2 runs (4 to 32 atoms): 413 to 1,045 s each on 16 vCPUs (AMD EPYC, Intel Xeon).", "r²SCAN levels of a strained layer, without and with spin–orbit coupling, in VASP, 2 runs (4 to 32 atoms): 45 to 719 s each on 16 vCPUs (AMD EPYC).", "r²SCAN relaxation of the superlattice in VASP (128 atoms): 4,188 s on 60 vCPUs (Intel Xeon)."]}